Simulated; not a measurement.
{"fragment": "OCHNCH(O)CO", "formula": "C3H2NO3", "face": "Cu(111)", "about": "Part of a network of reactions for the thermal atomic layer deposition of Cu on itself. The slab was cut from the crystal at rev-vdW-DF2's lattice (a = 3.608 Å), and is 6.2 Å thick, with its lowest 50% of atoms held. In rev-vdW-DF2's tests of this slab with Cl, CO and an adatom, a finer k-mesh than the energies' moved an energy of adsorption by up to 0.02 eV (1.4%), a wider cell (where the site was the same) by 0.03 eV (2.2%), and more held layers by 0.04 eV (3.0%), where the percentages are of those energies' mean size.", "method": "Plane-wave PAW DFT. rev-vdW-DF2 made the structures and vibrations, from starts that learned potentials proposed, and r²SCAN+rVV10, optB88-vdW and RPBE are single points on those structures. optB88-vdW is close kin to rev-vdW-DF2, so their agreement shows little, and RPBE has no dispersion, so it binds large fragments too weakly. A star marks what is adsorbed. Each fragment is alone in its cell on a clean face, where a film that grows is crowded and rough. Energies are electronic, with no zero-point energy unless they say so. The slab is Cu64, with its lowest 32 atoms held, in a cell of 0.90 nm² by 22.5 Å, with a dipole correction. Its k-mesh is 2×2 shifted for structures and 4×4 shifted for energies, which are extrapolated from a Gaussian smearing of 0.2 eV. Each energy had a search for lower electronic states. rev-vdW-DF2's also tested for a magnet, and the other methods have spin only where it found one. Free molecules and solids were relaxed in rev-vdW-DF2 too, in cells and meshes of their own, and each method has one cutoff for them and the slab. Atoms count as bonded within 1.22 times the sum of their covalent radii plus 0.1 Å, and hollows of different stacking aren't told apart. Wavenumbers are with the slab held still, so by the reduced mass the stretch of a bond to one of its atoms is too low, by up to about half where that atom is much the lighter.", "search": "The learned potential PET-MAD relaxed 112 starts, which were made by docking it at random sites. It then tried 96 changes to the lowest. Another learned potential relaxed 144 more starts. DFT relaxed 4 of the proposed structures.", "known_errors": ["Against 9 binding energies of H, O and small molecules on Ru, Rh and Ir, derived from measurements, the mean absolute error was 0.33 eV (29% of the mean size) in rev-vdW-DF2, 0.49 (43%) in r²SCAN+rVV10, 0.33 (29%) in optB88-vdW and 0.29 (25%) in RPBE. In rev-vdW-DF2, all of them were too strong. RPBE's error is mostly that of NH₃ and two alkanes, which it binds too weakly or not at all. In rev-vdW-DF2, 7 differences between them of over 0.2 eV (0.61 on average) were 25% off, and 100% had the right sign. So rev-vdW-DF2 missed our pass mark (0.2 eV and 25%, with differences under 50% off and 85% right in sign). Trends between faces are barely tested. No measured case had a halogen, a precursor or a large ligand, or was on Mo or a compound.", "A random 75 early fragments were searched again, about three times as hard and from another seed. In rev-vdW-DF2 that found a state over 0.1 eV lower (3% of a mean formation energy) in 6 of them, by at most 0.8 eV. The larger ones among them had had about 50 to 65 starts on PET-MAD, where later ones have 112."], "first_starts_that_became_something_else_on_PET-MAD": {"OCHNCHO* + CO*": 56, "cyclo[C(O)CH(O)NCHO]*": 5, "cyclo[C(O)CH(NCHO)O]*": 2}, "formation_energy_eV": {"reaction": "3 H2O(g) + 3 CH4(g) + NH3(g) → OCHNCH(O)CO* + 9.5 H2(g)", "rev-vdW-DF2": 6.03, "r²SCAN+rVV10": 6.4, "optB88-vdW": 5.74, "RPBE": 8.06, "range": "2.32 eV, 35% of their mean size (0.66 eV without RPBE)", "signs": "agree"}, "in_rev-vdW-DF2": {"bonded": "C to 1 Cu; O to 2 Cu; N to 1 Cu; O to 1 Cu", "bonds_to_the_slab_Å": {"C2–Cu(s)": [2.04], "O5–Cu(s)": [1.99, 2.2], "N6–Cu(s)": [1.93], "O9–Cu(s)": [2.02]}, "own_bonds_Å": {"O1–C2": 1.19, "C2–C3": 1.64, "C3–H4": 1.11, "C3–O5": 1.37, "C3–N6": 1.43, "N6–C7": 1.32, "C7–H8": 1.11, "C7–O9": 1.27}, "bader_charge_e": -1.21, "bader_charges_e": {"O1": -1.08, "C2": 0.84, "C3": 0.93, "H4": 0.05, "O5": -1.07, "N6": -1.17, "C7": 1.35, "H8": 0.06, "O9": -1.12}, "work_function_eV": {"clean": 5.02, "with_it": 4.94}, "d_band_centre_of_the_bonded_atoms_when_clean_eV": -2.44, "largest_move_of_a_slab_atom_Å": 0.16, "wavenumbers_cm-1": "51 70 89 119 190 214 270 304 316 362 423 479 506 572 676 748 941 1020 1080 1163 1249 1306 1363 1507 1736 2890 2935", "poses_and_their_eV_above_it_on_the_structures_mesh": [["C to 1 Cu; O to 1 Cu (×2); N to 1 Cu", -0.01], ["C to 1 Cu; O to 2 Cu; N to 1 Cu; O to 1 Cu", 0.0]], "structure_Å": "O1 0.00 0.00 2.96; C2 -0.43 0.68 2.09; C3 -1.55 1.85 2.37; H4 -1.70 1.87 3.47; O5 -2.70 1.53 1.70; N6 -0.96 3.05 1.86; C7 -0.41 3.99 2.61; H8 -0.46 3.89 3.71; O9 0.16 5.01 2.13; Cu(s) 0.23 0.60 0.16; Cu(s) -2.34 0.55 0.00; Cu(s) -3.57 2.81 0.13; Cu(s) -0.95 2.94 -0.07; Cu(s) 0.30 5.12 0.12"}, "doubts": ["Some of these results are doubtful; see the notes after them."], "notes_on_the_results": {"doubts": ["In DFT 1 of its 4 starts didn't stay whole, and the lowest of those became OCHNCHO* + CO*, so this minimum may be a high and short-lived one, whose energy is no guide to how strongly the face binds it."]}, "run_times": ["a search for a fragment's poses with the learned potential PET-MAD (73 atoms): 1,025 s on 16 vCPUs (AMD EPYC).", "relaxations with a learned potential, and not DFT (73 atoms): 31 s on one shared H100.", "rev-vdW-DF2 relaxation of a slab, 5 runs (64 to 73 atoms): 33 to 261 s each on 16 vCPUs (AMD EPYC, Intel Xeon).", "rev-vdW-DF2 single point on a slab, with a search for lower electronic states, 4 runs (64 to 73 atoms): 61 to 422 s each on 16 vCPUs (AMD EPYC, Intel Xeon).", "r²SCAN+rVV10 single point on a slab, with a search for lower electronic states, 2 runs (64 to 73 atoms): 156 to 254 s each on 16 vCPUs (AMD EPYC).", "optB88-vdW single point on a slab, with a search for lower electronic states, 2 runs (64 to 73 atoms): 51 to 136 s each on 16 vCPUs (AMD EPYC, Intel Xeon).", "RPBE single point on a slab, with a search for lower electronic states, 2 runs (64 to 73 atoms): 42 to 73 s each on 16 vCPUs (AMD EPYC, Intel Xeon).", "rev-vdW-DF2 force constants of an adsorbate by finite differences in the DFT code, 2 runs (73 atoms): 504 to 529 s each on 16 vCPUs (AMD EPYC, Intel Xeon)."]}